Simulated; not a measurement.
{"series": "Co(CH3)Cl* + H* → CoCl* + CH4*, on the clean faces of conductors", "what_changes": "the face", "about": "These values are gathered from the members' own records, and the series may have further members that aren't given here. A pair of members is compared in the methods that have both. The methods disagree on it if two put it in opposite orders, each by more than any stated margin, and it's otherwise too close to tell if one is within that margin. Signs are counted likewise. A percentage is null where the mean size is within the margin. Agreement between methods doesn't show that they're right.", "quantities": [{"quantity": "the reaction's energy, in eV", "methods_and_checks": ["Plane-wave PAW DFT. rev-vdW-DF2 made the structures and vibrations, from starts that learned potentials proposed, and r²SCAN+rVV10, optB88-vdW and RPBE are single points on those structures. optB88-vdW is close kin to rev-vdW-DF2, so their agreement shows little, and RPBE has no dispersion, so it binds large fragments too weakly. A star marks what is adsorbed. Each fragment is alone in its cell on a clean face, where a film that grows is crowded and rough. Energies are electronic, with no zero-point energy unless they say so. Against 9 binding energies of H, O and small molecules on Ru, Rh and Ir, derived from measurements, the mean absolute error was 0.33 eV (29% of the mean size) in rev-vdW-DF2, 0.49 (43%) in r²SCAN+rVV10, 0.33 (29%) in optB88-vdW and 0.29 (25%) in RPBE. In rev-vdW-DF2, all of them were too strong. RPBE's error is mostly that of NH₃ and two alkanes, which it binds too weakly or not at all. In rev-vdW-DF2, 7 differences between them of over 0.2 eV (0.61 on average) were 25% off, and 100% had the right sign. So rev-vdW-DF2 missed our pass mark (0.2 eV and 25%, with differences under 50% off and 85% right in sign). Trends between faces are barely tested. No measured case had a halogen, a precursor or a large ligand, or was on Mo or a compound. In all 26 whole reactions that were checked against tabulated enthalpies (of metal halides, carbonyls and RuO₄), all four methods put the way from the gaseous precursor to the film too far uphill, by a mean 1.6 to 1.9 eV a molecule (47% to 57% of the mean size). Their spread doesn't show this error, and how it's shared among the steps is unknown."], "members": [{"member": "Co(0001)", "rev-vdW-DF2": 0.22, "r²SCAN+rVV10": 0.18, "optB88-vdW": 0.09, "RPBE": -0.53}, {"member": "CoAl(110)", "note": "Co(CH3)Cl* has a moment, but r²SCAN+rVV10 would make the whole slab a magnet. So that method ran without spin, and its energy includes rev-vdW-DF2's change with spin, of -0.01 eV. CoCl* has a moment, but r²SCAN+rVV10 would make the whole slab a magnet. So that method ran without spin, and its energy includes rev-vdW-DF2's change with spin, of -0.49 eV. CoCl* had the program's warning on its electronic state: lower energy magnetic state.", "rev-vdW-DF2": -0.04, "optB88-vdW": -0.2, "RPBE": -0.81}]}, {"quantity": "the barrier, as the rise from the reactants to the highest of them, the top and the products, in eV", "methods_and_checks": ["Plane-wave PAW DFT. rev-vdW-DF2 made the structures and vibrations, from starts that learned potentials proposed, and r²SCAN+rVV10, optB88-vdW and RPBE are single points on those structures. optB88-vdW is close kin to rev-vdW-DF2, so their agreement shows little, and RPBE has no dispersion, so it binds large fragments too weakly. A star marks what is adsorbed. Each fragment is alone in its cell on a clean face, where a film that grows is crowded and rough. Energies are electronic, with no zero-point energy unless they say so. Against 15 barriers of small molecules on Ru, Rh, Ir and NiAl, derived from measurements (three are those of functionals that match molecular beams, one of them RPBE), the mean absolute error was 0.41 eV (46% of the mean size) in rev-vdW-DF2, 0.50 (55%) in r²SCAN+rVV10, 0.35 (39%) in optB88-vdW and 0.16 (18%) in RPBE. On average rev-vdW-DF2 put the 7 from the gas 0.56 eV (77%) too low, the 5 splittings on the surface 0.29 eV (31%) too low and the 3 recombinations 0.28 eV (22%) too high. In rev-vdW-DF2, 29 differences between them of over 0.2 eV (0.87 on average) were 58% off, and 86% had the right sign. So rev-vdW-DF2 missed our pass mark (0.2 eV and 25%, with differences under 50% off and 85% right in sign). RPBE met it. Trends between faces are barely tested. No measured case had a halogen, a precursor or a large ligand, or was on Mo or a silicide. In all 26 whole reactions that were checked against tabulated enthalpies (of metal halides, carbonyls and RuO₄), all four methods put the way from the gaseous precursor to the film too far uphill, by a mean 1.6 to 1.9 eV a molecule (47% to 57% of the mean size). Their spread doesn't show this error, and how it's shared among the steps is unknown."], "members": [{"member": "Co(0001)", "rev-vdW-DF2": 0.8, "r²SCAN+rVV10": 0.93, "optB88-vdW": 0.79, "RPBE": 0.66}, {"member": "CoAl(110)", "note": "Co(CH3)Cl* has a moment, but r²SCAN+rVV10 would make the whole slab a magnet. So that method ran without spin, and its energy includes rev-vdW-DF2's change with spin, of -0.01 eV. CoCl* has a moment, but r²SCAN+rVV10 would make the whole slab a magnet. So that method ran without spin, and its energy includes rev-vdW-DF2's change with spin, of -0.49 eV. CoCl* had the program's warning on its electronic state: lower energy magnetic state. The top has a moment, but r²SCAN+rVV10 would make the whole slab a magnet. So that method ran without spin, and its energy includes rev-vdW-DF2's change with spin, of -0.04 eV. ", "rev-vdW-DF2": 0.62, "r²SCAN+rVV10": 0.75, "optB88-vdW": 0.55, "RPBE": 0.4}], "agreement": {"margin": 0.05, "all methods but RPBE": {"on_each_member's_sign": {"agree": 2, "disagree": 0}, "on_each_pair's_order": {"agree": 1, "disagree": 0}}, "all methods": {"on_each_member's_sign": {"agree": 2, "disagree": 0}, "on_each_pair's_order": {"agree": 1, "disagree": 0}}, "r²SCAN+rVV10 against rev-vdW-DF2": {"on_each_member's_sign": {"agree": 2, "disagree": 0}, "on_each_pair's_order": {"agree": 1, "disagree": 0}, "mean_difference": 0.13, "mean_absolute_difference_as_percent_of_the_mean_size": 18.3, "mean_absolute_difference_in_changes_between_members_as_percent_of_their_mean_size": 0.0}, "optB88-vdW against rev-vdW-DF2": {"on_each_member's_sign": {"agree": 2, "disagree": 0}, "on_each_pair's_order": {"agree": 1, "disagree": 0}, "mean_difference": -0.04, "mean_absolute_difference_as_percent_of_the_mean_size": 5.6, "mean_absolute_difference_in_changes_between_members_as_percent_of_their_mean_size": 33.3}, "RPBE against rev-vdW-DF2": {"on_each_member's_sign": {"agree": 2, "disagree": 0}, "on_each_pair's_order": {"agree": 1, "disagree": 0}, "mean_difference": -0.18, "mean_absolute_difference_as_percent_of_the_mean_size": 25.4, "mean_absolute_difference_in_changes_between_members_as_percent_of_their_mean_size": 44.4}}}]}